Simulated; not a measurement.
{"formula": "KTl2UBr8", "space_group": "P2/m", "property": "altermagnetism and spin splitting", "method": {"name": "r²SCAN+rVV10", "program": "dft", "known_error": "Its classing of a given order agreed with a second analysis for all 137 antiferromagnets in our tests, so it is as sure as the calculated order and structure."}, "notes": ["These values belong to the calculated collinear order, which may well not be the real one, and another order would have others.", "In the calculated order, spins are opposed in all of the U–U pairs at 6.45 Å and in none at 7.94 Å. The real crystal's pattern can be another.", "The values leave out spin–orbit coupling.", "The remaining notes are on the crystal's structure and ground state.", "A partly filled 5f shell has several states in r²SCAN, and a calculation can end in one that is up to 0.1 eV per atom above the lowest, with another gap and another ranking of the magnetic orders.", "The moments on uranium are the spins alone, without the orbital moment, which opposes the spin and is usually as large or larger. The real moments on uranium, and their order, may be quite different, or they may vanish.", "r²SCAN puts the filled 5f levels of uranium too high and the empty ones too low, so the real gap may be much wider than r²SCAN's, as it was by 1.5 to 2 eV in our tests of three dioxides.", "With spin–orbit coupling a gap in r²SCAN+rVV10 is usually too narrow, so it needn't be nearer the real one than the gap without.", "r²SCAN+rVV10 can choose the wrong magnetic order, or give one to a crystal that really has none."], "caution": "The crystal's structure or ground state is in some doubt; see the notes after the results.", "structure": {"cell": {"a": 6.447, "b": 9.205, "c": 7.939, "beta": 87.72}, "sites": [["K", "1a", 0, 0, 0], ["Tl", "2l", 0.5, 0.2409, 0.5], ["U", "1b", 0, 0.5, 0], ["Br", "2m", 0.2963, 0, 0.3091], ["Br", "2n", 0.193, 0.5, 0.2925], ["Br", "4o", 0.2604, 0.2927, 0.878]], "relaxed_in": "r²SCAN+rVV10", "starting_structure": "a calculated one from the Alexandria database"}, "values": {"is_altermagnet": false, "largest_spin_moment_within_a_sphere_μB": 1.22}, "ground_state": {"method": "r²SCAN+rVV10", "program": "dft", "energy_above_hull_meV_per_atom": 66, "magnetic_order": "antiferromagnetic", "kind_of_order_is_decided_in_this_method": false}, "notes_on_the_results": {"notes": ["It isn't an altermagnet, since a translation takes one spin's atoms to the other's, which makes the two spins' bands the same at every k-point. None of the orders that were searched is one.", "The remaining notes are on the crystal's structure and ground state.", "The magnetic order is undecided, since the lowest states are too close to rank with confidence.", "The gap depends on the order: in r²SCAN+rVV10 and on the same k-points, another state, with a net moment of 1.0 μB per formula unit, has a gap that is 0.10 eV narrower."]}}